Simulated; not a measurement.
{"formula": "InBF4", "space_group": "Pnma", "property": "lattice thermal conductivity", "of": {"temperature_K": 600}, "method": {"name": "the phonons' Boltzmann equation with three-phonon, four-phonon and isotope scattering, and wave-like tunnelling between branches, on forces from r²SCAN", "program": "The DFT code, phono3py 4.13 and FourPhonon 1.3, with our own scripts for the force constants", "known_error": "In our tests near 300 K, some in PBEsol, crystals that were too anharmonic for this method or had imaginary modes came out at 0.3 to 4 times the measured value."}, "notes": ["An element's sites are numbered in the order in which the structure lists them.", "Wavevectors q are in the reciprocal axes of the conventional cell.", "The remaining notes are on the crystal's structure and ground state.", "The gap of a halide in r²SCAN is typically 25 to 35% too narrow, by our tests."], "caution": "Some of these results are doubtful; see the notes after them.", "values": {"conductivity_W_per_m_K": null}, "structure": {"cell": {"a": 9.054, "b": 5.606, "c": 7.282}, "sites": [["In", "4c", 0.184, 0.25, 0.1697], ["B", "4c", 0.0694, 0.25, 0.6844], ["F", "4c", 0.1858, 0.25, 0.557], ["F", "4c", 0.4333, 0.25, 0.9038], ["F", "8d", 0.0821, 0.0458, 0.7967]], "relaxed_in": "r²SCAN", "starting_structure": "a measured one from the Crystallography Open Database"}, "ground_state": {"method": "r²SCAN", "program": "dft", "energy_above_hull_meV_per_atom": 0, "magnetic_order": "none"}, "notes_on_the_results": {"notes": ["The conductivity isn't settled, since at 600 K the calculated widths of its phonons are on average 73.1% of their frequencies, counting none as over 100%, and we trust this perturbation theory only up to 8%. Without four-phonon scattering, whose calculated rates are unsure once they are so high, the mean width would be 48.5%. The fitted force constants give no imaginary phonon.", "The solution itself came to 2.77 W/(m K), as a mean over directions. That and the figures below may be far off, and count as no values. In our tests, crystals that were too anharmonic mostly came out at 0.4 to 0.9 times their measured conductivities, but CuI at 4 times. The force constants were fitted to the forces in 58 randomly displaced supercells, with Born charges found by perturbation theory with r²SCAN.", "By direction, the solution came to 3.12 W/(m K) along a, 2.54 along b and 2.64 along c.", "The heat capacity is 2.41 MJ/(m³ K). In displacements as large as classical thermal motion's, the cubic forces are 22% of the harmonic ones. The strongest bonds set that figure, which says little of a loosely held atom. Over all the modes, most of which carry little heat, the phonons' widths are on average 73.1% of their frequencies, and would be 48.5% without four-phonon scattering. Four-phonon collisions make 92% of the scattering of those that carry the heat.", "Half of the heat is carried by phonons below 343 cm⁻¹, and nine tenths below 1026, in a spectrum that reaches 1144 and whose widest gap runs from 523 to 759. Half is carried by free paths of over 0.04 nm, in modes that hold 6.8% of the heat capacity. Half is carried by phonons that are faster than 0.78 km/s, and half by those that live longer than 0.06 ps. These medians follow whichever modes still carry the heat, so more scattering can raise them.", "By frequency, in steps of 200 cm⁻¹ from zero, the shares of the heat are 45, 34, 8, 0, 1 and 12%. By branch, counted from the lowest at each wavevector, the first 6 carry 9, 10, 3, 1, 0 and 1%, and the other 66 together 76%.", "These are the 8 modes with the largest shares of the heat on this mesh of 245 wavevectors, each with its number of equivalent wavevectors, its frequency, speed and lifetime, and their joint share: branch 1 at q = (1/5, 1/7, 0), ×4, 7 cm⁻¹, 1.3 km/s, 0.20 ps, 2.4%; branch 2 at q = (0, 1/7, 1/7), ×4, 14 cm⁻¹, 1.4 km/s, 0.18 ps, 2.2%; branch 2 at q = (1/5, 1/7, 1/7), ×8, 18 cm⁻¹, 1.4 km/s, 0.06 ps, 1.5%; branch 1 at q = (1/5, 1/7, 1/7), ×8, 10 cm⁻¹, 1.1 km/s, 0.08 ps, 1.2%; branch 2 at q = (1/5, 0, 1/7), ×4, 15 cm⁻¹, 1.4 km/s, 0.09 ps, 1.0%; branch 2 at q = (1/5, 0, 0), ×2, 10 cm⁻¹, 1.2 km/s, 0.17 ps, 1.0%; branch 2 at q = (1/5, 1/7, 0), ×4, 11 cm⁻¹, 1.1 km/s, 0.09 ps, 0.8%; branch 43 at q = (2/5, 0, 1/7), ×4, 347 cm⁻¹, 0.56 km/s, 0.58 ps, 0.8%. The modes nearest Γ also stand for the longer waves that the mesh misses, so their shares, and those of the lowest frequencies, depend on the mesh. The four-phonon rates are sampled at random, so the lifetime and share of a mode that is scattered mostly that way can be far off.", "It would be 49% higher without four-phonon scattering, the same with one isotope of each element, and the same by relaxation times, which treat every collision as resisting the flow. Tunnelling between modes gives 100% of it, or 2.8 W/(m K), which is left out of the shares of the heat above. In grains of 100 nm, whose walls scatter every phonon, it is 2.77 W/(m K), or 100% as much. Of the heat in those grains, tunnelling aside, half is carried below 343 cm⁻¹ and nine tenths below 1026, and the lowest three branches carry 21%. With the bulk crystal's tunnelling, the conductivity within such a grain is 3.12 W/(m K) along a, 2.54 along b and 2.64 along c. Tunnelling isn't calculated again for the mean values without four-phonon scattering, with one isotope of each element and in grains, but is held at 2.8 W/(m K).", "By the fitted force constants, the lowest optical mode at Γ is 25 cm⁻¹, moving the atoms mostly along c, with 87% of its kinetic energy on In and 12% on F; and the lowest mode of the waves that double the cell, at q = (0, 0, 1/2), is 10 cm⁻¹, moving the atoms mostly along b, with 54% of its kinetic energy on F (23% on F2 and 21% on F3) and 40% on In. Under 40 cm⁻¹ the fit can be off by tens of cm⁻¹, and can hide a weak instability.", "At 600 K its phonons are strongly damped. Heat then also shifts their frequencies, which is left out, and can change the value by a third or more.", "A separate calculation of its harmonic spectrum, by frozen waves, found no imaginary mode at its own wavevectors."]}, "run_times": {"this_property": ["Drawing of randomly displaced supercells: 2 s on 4 vCPUs (AMD EPYC).", "r²SCAN single point, 62 runs: from 6 s (72 atoms, 4 k-points) to 29 s (96 atoms, 4 k-points) on 16 vCPUs, summing to 14 min.", "r²SCAN DFPT permittivity and Born charges with their ground state (24 atoms, 24 k-points, further k-points of its own for the field's response): 18 s on 16 vCPUs (AMD EPYC).", "phono3py and FourPhonon, phonon Boltzmann transport with three-phonon scattering and randomly sampled four-phonon processes, after a fit of force constants to given forces (24 atoms, 245 three-phonon q-points): 4.0 min on 16 vCPUs (AMD EPYC).", "Together these used 4.8 vCPU-hours."]}}